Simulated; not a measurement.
{"guest": "Ge", "face": "RuAl(110)", "about": "Ge in place of Al, from the face inwards. That bears on whether it gathers at the face of a growing film of RuAl, or is buried in it. The face was cut from the crystal with a = 2.99 Å, with Al and Ru outermost. In r²SCAN+rVV10 a thinner clean slab has a lower magnetic state, which isn't used.", "method": "Plane-wave PAW DFT in VASP 6.6.1, with its usual datasets at 450 eV. rev-vdW-DF2 made the structures, from the proposals of the learned potential PET-MAD. RPBE, BEEF-vdW and r²SCAN+rVV10 are single points on those, with all lengths scaled to each one's own lattice. The face is an ideal one, in a small cell with no other defect, and energies are electronic unless they say otherwise. The slab is Al36Ru36, 10.6 Å thick with its lowest 24 atoms held, in a cell of 0.76 nm² by 24.1 Å. Its k-mesh is 3×3 for structures and 4×4 shifted for energies, which are extrapolated from a Gaussian smearing of 0.2 eV, and have a dipole correction. The slab's runs have no spin, and each state was tested for a magnet from one start in rev-vdW-DF2. Against rev-vdW-DF2's, lengths are +1.0% in RPBE, +0.6% in BEEF-vdW, -0.4% in r²SCAN+rVV10. The guest is counted from solid Ge, and the atom that it replaces from solid Al, which needn't be in equilibrium with this compound.", "search": "One Al atom was replaced in each of 3 of its planes. At each site, PET-MAD relaxed 32 starts up to 1.5 Å off the site, and DFT the lowest one or two that stayed within 2.4 Å of it and left the other atoms on theirs. Any structure in which whole planes of the film had slid was set aside, even if lower, since these values are for the unfaulted film. The guest may be lower between the atoms, on top of the face, or where a neighbour has filled the site, none of which is sought here, and nor is any barrier.", "known_errors": ["Our check against measurements, mostly quoted ones, had only lone atoms in pure metals, with no halogen and only two on a lattice site. It added the interstitials' zero-point energies. For the deepest H's energy against the enthalpy of solution in the bulk, in 14 cases (H), rev-vdW-DF2 was off by a mean 0.11 eV (24% of their mean size), and by 21% in the changes between them, which met our mark. The first figure is 42% in RPBE, 52% in BEEF-vdW and 23% in r²SCAN+rVV10. For the face's state against the deepest, beside the enthalpy of segregation, in 15 cases (C, S, Si and H), rev-vdW-DF2 was off by a mean 0.29 eV (23% of their mean size), and by 56% in the changes between them, which missed our mark. The first figure is 25% in RPBE, 25% in BEEF-vdW and 30% in r²SCAN+rVV10. Those on a lattice site were off by 0.70 eV (50%) and 0.75 eV (79%), against measurements that we had marked beforehand as weak.", "In random samples, the differences between a case's states and tops moved by a mean 0.01 eV (1% of their mean size) and at most 0.10 eV, in 174 cases, with two more k-points each way in rev-vdW-DF2. Lone atoms' formation energies then moved by a mean 0.01 eV (1% of their mean size) and at most 0.14 eV, in 171 cases. The Bader charges' grid wasn't tested.", "Our DFT code, a second code with its own datasets, differed on the energies between states and tops by a mean 0.02 eV (1% of their mean size) and at most 0.14 eV, in 122 cases, and in r²SCAN+rVV10 by a mean 0.02 eV (1% of their mean size) and at most 0.15 eV, in 122 cases. It didn't repeat the formation energies.", "On lattice sites, a larger slab moved those differences in rev-vdW-DF2 by a mean 0.11 eV (13% of their mean size) and at most 0.53 eV, in 18 cases, and the formation energies by a mean 0.09 eV (5% of their mean size) and at most 0.59 eV, in 20 cases.", "Between the atoms, a larger slab moved those differences in rev-vdW-DF2 by a mean 0.08 eV (4% of their mean size) and at most 0.37 eV, in 9 cases, and the formation energies by a mean 0.05 eV (4% of their mean size) and at most 0.20 eV, in 9 cases.", "With three times the starts, on the same potential, 1 of 119 states and 1 of 15 tops were new or over 0.05 eV lower."], "sites": [{"site_under_the_outermost_atoms_Å": 0.0, "the_guest_lies": "in the site", "formation_energy_eV": {"rev-vdW-DF2": -0.04, "RPBE": -0.03, "BEEF-vdW": -0.02, "r²SCAN+rVV10": -0.07, "range": "0.05 eV, of values near zero", "signs": "too near zero to tell"}, "energy_over_that_at_4.2_Å_eV": {"rev-vdW-DF2": -0.54, "RPBE": -0.59, "BEEF-vdW": -0.6, "r²SCAN+rVV10": -0.54, "range": "0.06 eV, 11% of their mean size", "signs": "agree"}, "in_rev-vdW-DF2": {"move_off_the_site_Å": 0.06, "height_over_the_clean_face's_outermost_atoms_Å": 0.06, "nearest_neighbours_Å": {"Ru": [2.56, 2.56, 2.56, 2.56, 2.62, 2.62], "Al": [3.04, 3.04, 3.06, 3.06]}, "bader_charge_e": 0.12, "largest_move_of_a_film_atom_Å": 0.06, "it_and_its_neighbours_Å": "Ge 0.00 0.00 0.06; Ru -2.45 0.72 -0.02; Ru 2.45 -0.72 -0.02; Ru 1.47 2.09 -0.02; Ru -1.47 -2.09 -0.02; Ru 0.49 -1.40 -2.10; Ru -0.49 1.39 -2.10; Al 1.00 -2.87 -0.01; Al -1.00 2.87 -0.01; Al 2.01 0.71 -2.13; Al -2.01 -0.71 -2.13"}}, {"site_under_the_outermost_atoms_Å": 2.1, "the_guest_lies": "in the site", "formation_energy_eV": {"rev-vdW-DF2": 0.52, "RPBE": 0.59, "BEEF-vdW": 0.62, "r²SCAN+rVV10": 0.52, "range": "0.10 eV, 18% of their mean size", "signs": "agree"}, "energy_over_that_at_4.2_Å_eV": {"rev-vdW-DF2": 0.02, "RPBE": 0.04, "BEEF-vdW": 0.04, "r²SCAN+rVV10": 0.05, "range": "0.03 eV, of values near zero", "signs": "too near zero to tell"}, "in_rev-vdW-DF2": {"move_off_the_site_Å": 0.0, "height_over_the_clean_face's_outermost_atoms_Å": -2.12, "nearest_neighbours_Å": {"Ru": [2.54, 2.54, 2.55, 2.55, 2.57, 2.57, 2.57, 2.57], "Al": [3.02, 3.02, 3.04, 3.04, 3.05, 3.05]}, "bader_charge_e": 0.3, "largest_move_of_a_film_atom_Å": 0.06, "it_and_its_neighbours_Å": "Ge 0.00 0.00 -2.12; Ru 0.50 -1.39 -0.06; Ru -0.50 1.39 -0.06; Ru 0.49 -1.40 -4.20; Ru -0.49 1.40 -4.20; Ru -2.47 0.70 -2.11; Ru 2.47 -0.70 -2.11; Ru 1.49 2.10 -2.12; Ru -1.49 -2.10 -2.12; Al 2.02 0.72 -4.25; Al -2.02 -0.72 -4.25; Al -1.01 2.86 -2.12; Al 1.01 -2.87 -2.12; Al -2.03 -0.72 0.04; Al 2.03 0.73 0.04"}}, {"site_under_the_outermost_atoms_Å": 4.2, "the_guest_lies": "in the site", "formation_energy_eV": {"rev-vdW-DF2": 0.5, "RPBE": 0.55, "BEEF-vdW": 0.57, "r²SCAN+rVV10": 0.47, "range": "0.10 eV, 19% of their mean size", "signs": "agree"}, "in_rev-vdW-DF2": {"move_off_the_site_Å": 0.0, "height_over_the_clean_face's_outermost_atoms_Å": -4.22, "nearest_neighbours_Å": {"Ru": [2.55, 2.55, 2.56, 2.56, 2.56, 2.56, 2.57, 2.57], "Al": [3.02, 3.02, 3.03, 3.03, 3.04, 3.04]}, "bader_charge_e": 0.27, "largest_move_of_a_film_atom_Å": 0.05, "it_and_its_neighbours_Å": "Ge 0.00 0.00 -4.22; Ru -0.49 1.39 -2.14; Ru 0.49 -1.39 -2.14; Ru 2.47 -0.70 -4.22; Ru -2.47 0.70 -4.22; Ru -1.48 -2.09 -4.22; Ru 1.48 2.09 -4.22; Ru 0.49 -1.40 -6.31; Ru -0.49 1.40 -6.31; Al -2.02 -0.72 -2.09; Al 2.02 0.72 -2.09; Al 1.01 -2.86 -4.22; Al -1.01 2.86 -4.22; Al 2.02 0.72 -6.37; Al -2.02 -0.72 -6.37"}}], "run_times": ["rev-vdW-DF2 single points on a crystal at several volumes in VASP, 3 runs (1 to 2 atoms): 364 to 756 s each on 16 vCPUs (AMD EPYC).", "RPBE single points on a crystal at several volumes in VASP, 3 runs (1 to 2 atoms): 19 to 40 s each on 16 vCPUs (AMD EPYC).", "BEEF-vdW single points on a crystal at several volumes in VASP, 3 runs (1 to 2 atoms): 347 to 414 s each on 16 vCPUs (AMD EPYC).", "r²SCAN+rVV10 single points on a crystal at several volumes in VASP, 3 runs (1 to 2 atoms): 96 to 207 s each on 16 vCPUs (AMD EPYC).", "a search with the learned potential PET-MAD, 4 runs (72 atoms): 45 to 59 s each on 16 vCPUs (AMD EPYC).", "rev-vdW-DF2 relaxation of a slab in VASP, with the learned potential PET-MAD choosing the steps, 5 runs (72 atoms): 670 to 1,683 s each on 16 vCPUs (AMD EPYC, Intel Xeon).", "rev-vdW-DF2 single point on a slab in VASP, with Bader's charges by critic2, 4 runs (72 atoms): 677 to 1,140 s each on 16 vCPUs (AMD EPYC, Intel Xeon).", "RPBE, BEEF-vdW and r²SCAN+rVV10 single points on a slab in VASP, 4 runs (72 atoms): 2,503 to 6,101 s each on 16 vCPUs (AMD EPYC, Intel Xeon).", "rev-vdW-DF2 test for spin in VASP, 4 runs (72 atoms): 2,003 to 7,096 s each on 16 vCPUs (AMD EPYC, Intel Xeon)."]}